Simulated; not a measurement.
{"formula": "RuGe", "space_group": "P2_13", "property": "a calculation that gave no result", "of": "the cohesive energy, and the share of it that comes from correlation", "method": {"name": "AFQMC on cohesion, starting from the crystal as relaxed in r²SCAN", "program": "Our DFT code; VASP 6.6.1", "in_general": "Auxiliary-field quantum Monte Carlo (AFQMC), without a constraint, in a supercell of up to 168 electrons, carried to the infinite crystal by Hartree–Fock and the random-phase approximation (RPA). It leaves out vibrations and spin–orbit coupling. Our DFT code does the random walk, with harder atomic datasets than a ground state's, at their own cutoff. VASP gives Hartree–Fock and the RPA. Our own scripts choose the supercells, extrapolate in the basis and the k-mesh, and add the parts."}, "notes": ["Its times may leave out other runs that it had begun."], "structure": {"cell": {"a": 4.854}, "sites": [["Ru", "4a", 0.3727, 0.3727, 0.3727], ["Ge", "4a", 0.6639, 0.6639, 0.6639]], "relaxed_in": "r²SCAN", "starting_structure": "a calculated one from the Materials Project"}, "notes_on_the_results": {"notes": ["Our DFT code calculated the energy by auxiliary-field quantum Monte Carlo (AFQMC) for the structure that r²SCAN relaxed, in a supercell of 8 atoms at one k-point, with a basis made from PBEsol's orbitals. VASP carried it to the infinite crystal by the random-phase approximation (RPA) on Hartree–Fock orbitals. There is no value, since the walk, which has no constraint, lost its mean phase in this supercell, so that its energy may be off by more than its error. Its energies give a cohesive energy of 5.82 ± 0.17 eV per atom, which is too unsure to count as a value. On the same structure, Hartree–Fock gives 0.89 eV per atom, and with the RPA's correlation on its orbitals it gives 4.62."]}, "run_times": {"this_calculation": ["Our DFT code, PBEsol ground state (8 atoms, 3×3×3 k-mesh): 2 s on 4 vCPUs (AMD EPYC).", "Our DFT code, free-projection AFQMC energy with its PBEsol orbitals (8 atoms, 1 k-point, 48 correlated electrons, 156 orbitals, statistical error of 2.8 meV per atom): 22 min on 16 vCPUs (Intel Xeon).", "Our DFT code, free-projection AFQMC energy with its PBEsol orbitals (8 atoms, 1 k-point, 48 correlated electrons, 288 orbitals, statistical error of 3.1 meV per atom): 12 min on 32 vCPUs (AMD EPYC)."]}}